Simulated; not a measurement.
{"formula": "In2MoO6", "space_group": "P4_2/mnm", "property": "orbital make-up of the electronic states", "method": {"name": "r²SCAN, with Löwdin's projections of the states", "program": "our DFT code", "known_error": "In our tests on 61 crystals, our DFT code and VASP agreed within 0.05 eV on a centre and 1 point on a share nine times in ten, but another choice of orbitals often changes a share by 10 to 60% of itself, and typically moves a centre by 0.1 eV, or by 0.3 for an early metal's d and 0.7 for a metal's p."}, "notes": ["Our DFT code projects the states on free atoms' orbitals, made orthogonal by Löwdin's method, and our own script averages over energy, so counts and shares are approximate.", "A shell's centre is the mean energy of the middle 80% of its filled states, over all its element's atoms, and its marks are the means around their 10% and 90% points. Its count includes its share of the bonds, so a formally empty shell has one too.", "What a shell has below the lowest energy that is counted, as in the 2s bands of N, O and F, is left out, so its count can be short.", "Energies are from the valence-band top, and states are counted down to −12 eV, or −17 for In 5s. A shell may have gaps between its marks, so its centre is a mean and needn't be a level. Weight in a distant band can pull a mark far out, and the centre too.", "The shares of the highest filled and the lowest empty state are means over any states that are degenerate with them. Those within 0.3 eV can differ, since a flatter band nearby can outweigh that state.", "The rest of the states lies in shells that aren't named, such as most elements' outer s, or in no orbital, as between the atoms. Most metals' empty p shells aren't projected on, so their neighbours' counts and shares take in part of that weight.", "These states are calculated without spin–orbit coupling, which would split In 5p.", "The remaining notes are on the crystal's structure and ground state.", "The gap in r²SCAN is typically 20 to 30% too narrow, by our tests."], "structure": {"cell": {"a": 4.815, "c": 9.549}, "sites": [["In", "4e", 0, 0, 0.3354], ["Mo", "2a", 0, 0, 0], ["O", "4f", 0.2827, 0.2827, 0], ["O", "8j", 0.3118, 0.3118, 0.3505]], "relaxed_in": "r²SCAN", "starting_structure": "a calculated one from the Alexandria database"}, "values": {"filled_shells": {"In 5s": {"electrons_per_atom": 0.5, "centre_eV": -5.23, "lower_mark_eV": -6.4, "upper_mark_eV": -2.6}, "In 5p": {"electrons_per_atom": 0.6, "centre_eV": -3.59, "lower_mark_eV": -5.6, "upper_mark_eV": -1.6}, "Mo 4d": {"electrons_per_atom": 3.2, "centre_eV": -4.44, "lower_mark_eV": -6.0, "upper_mark_eV": -2.6}, "O 2p": {"electrons_per_atom": 4.8, "centre_eV": -2.43, "lower_mark_eV": -5.2, "upper_mark_eV": -0.6}}, "shares_within_0.3_eV_of_the_valence_band_top_percent": {"O 2p": 99, "the rest": 1}, "shares_within_0.3_eV_of_the_conduction_band_bottom_percent": {"Mo 4d": 66, "In 5s": 16, "O 2p": 14, "In 5p": 1, "the rest": 2}, "shares_of_the_highest_filled_state_percent": {"O 2p": 100}, "shares_of_the_lowest_empty_state_percent": {"Mo 4d": 68, "In 5s": 20, "O 2p": 9, "the rest": 3}}, "ground_state": {"method": "r²SCAN", "program": "our DFT code", "energy_above_hull_meV_per_atom": 79, "magnetic_order": "none"}, "run_times": {"this_property": ["Our DFT code, r²SCAN single point with density of states (18 atoms, 75 k-points, 864-point k-mesh for the density of states): 13 s on 16 vCPUs (AMD EPYC)."]}}